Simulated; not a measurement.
{"formula": "Cs3In2Br9", "space_group": "P6_3/mmc", "property": "surface energy and band edges", "of": {"face": "(1 0 -1 0)", "termination": "half a plane of Cs, with Br at 0.10 Å beneath it as cut"}, "method": {"name": "r²SCAN+rVV10 on a slab, with HSE06 for the band edges that are marked so", "program": "dft", "known_error": "In our tests on ten faces, ionisation energies were on average 0.4 eV off in HSE06 and 0.8 in r²SCAN, and up to 1.1 and 1.7 too low (MgO), and seven faces' affinities 0.3 and 0.4 eV off on average, and up to 0.9 and 1.2; the surface energy is untested."}, "notes": ["The cut leaves half of one plane on each side, and a face that ends in a whole plane can have very different values.", "The cut breaks 13.6 Cs–Br (3.83 to 4.04 Å) bonds per nm², for the two new faces together.", "The slab is bare and stoichiometric. A learned potential (PET-OMat) chose its cut and starting positions, from which r²SCAN+rVV10 relaxed it, with its middle held. A reconstruction may have been missed.", "The remaining notes are on the crystal's structure and ground state.", "The gap of a halide in r²SCAN+rVV10 is typically 25 to 35% too narrow, by our tests."], "structure": {"cell": {"a": 7.658, "c": 19.155}, "sites": [["Cs", "2b", 0, 0, 0.25], ["Cs", "4f", "1/3", "2/3", 0.0768], ["In", "4f", "1/3", "2/3", 0.6528], ["Br", "6h", 0.5073, 0.0146, 0.25], ["Br", "12k", 0.1645, 0.329, 0.5853]], "relaxed_in": "r²SCAN+rVV10", "starting_structure": "a calculated one from the Materials Cloud three-dimensional crystals database, as copied in the data set Massive Atomic Diversity", "slab": {"atoms": 84, "thickness_A": 19.9, "surface_cell": {"a": 7.66, "b": 19.15, "gamma": 90.0}}}, "values": {"surface_energy_J_per_m2": 0.16, "ionisation_energy_eV": 6.36, "electron_affinity_eV": 3.64, "ionisation_energy_hse06_eV": 6.83, "electron_affinity_hse06_eV": 3.4, "gap_at_face_eV": 2.72, "tensile_surface_stress_averaged_over_directions_N_per_m": 0.0, "outer_atoms_move_out_from_slab_middle_A": {"Cs": -0.25}}, "ground_state": {"method": "r²SCAN+rVV10", "program": "dft", "energy_above_hull_meV_per_atom": 0, "magnetic_order": "none"}, "run_times": {"this_property": ["The learned potential PET-OMat, first guess at the structure, which DFT may not use (28 atoms): 11 s on 4 vCPUs (AMD EPYC).", "The learned potential PET-OMat, screening and relaxations of candidate slabs, 4 runs: from 33 s (at most 128 atoms, 1 face) to 12 min (at most 128 atoms, 12 faces) on 16 vCPUs, summing to 22 min.", "r²SCAN+rVV10 relaxation in a fixed cell, 6 runs (cell with vacuum): from 14 s (28 atoms, 9 k-points, 5 steps) to 65 s (84 atoms, 3 k-points, 6 steps) on 16 vCPUs (AMD EPYC), summing to 4.0 min.", "r²SCAN+rVV10 single point, 5 runs (28 atoms): from 13 s (4 k-points, cell with vacuum) to 45 s (24 k-points) on 4 vCPUs (AMD EPYC), summing to 2.3 min.", "r²SCAN+rVV10 single point, 7 runs (cell with vacuum): from 16 s (56 atoms, 9 k-points) to 54 s (84 atoms, 6 k-points) on 16 vCPUs (AMD EPYC), summing to 3.5 min.", "r²SCAN+rVV10 single point with band energies, 3 runs (cell with vacuum): from 26 s (56 atoms, 9 k-points, bands at 7 k-points) to 2.2 min (84 atoms, 6 k-points, bands at 10 k-points) on 16 vCPUs (AMD EPYC), summing to 4.3 min.", "r²SCAN+rVV10 single point with band energies (28 atoms, 18 k-points, bands at 1 k-point): 24 s on 4 vCPUs (AMD EPYC).", "HSE06 single point with band energies (28 atoms, 9 k-points, bands at 1 k-point): 24 s on 32 vCPUs (AMD EPYC).", "HSE06 single point, 3 runs (cell with vacuum): from 18 s (28 atoms, 4 k-points) to 2.2 min (56 atoms, 2 k-points) on 16 vCPUs (AMD EPYC), summing to 4.1 min.", "Together these used 11 vCPU-hours.", "These runs were for 3 cuts of its faces together."]}}